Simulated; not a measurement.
{"formula": "Sc6SiBi2", "space_group": "P-62m", "property": "magnetic ground state among collinear orders", "method": {"name": "r²SCAN", "program": "dft", "known_error": "On metals with no moment on V to Ni or in an f shell in our tests, it told rightly whether a magnet has a net moment or is an antiferromagnet in 4 of 7, gave moments to 7 of 18 that have no magnetic order, and made weak magnets' moments several times too large. Its competing phases and elements may have used any of our builds. Put on one zero, their energies agreed within 0.13 meV per atom in nine of ten, but about one magnetic run in fifty ended in another state."}, "notes": ["The moments are spins alone, and a site's is that within a sphere whose radius is about 0.4 of its atom's shortest bond.", "A label such as Sc1 counts that element's sites, in the structure's order.", "The values with spin–orbit coupling rest on a further run, with no atom moved and the spins started along c. All the others leave it out.", "r²SCAN can give a metal moments that are too large, or that the real one lacks, and can choose the wrong order."], "caution": "Some of these results are doubtful; see the notes after them.", "values": {"magnetic_order": "ferromagnetic", "kind_of_order_is_decided_in_this_method": false, "net_moment_μB_per_formula_unit": 3.86, "magnetisation_T": 0.22, "site_moments_μB": {"Sc1": 0.34, "Sc2": 0.38, "Si": -0.07}, "spin_polarisation_at_fermi_level_percent": -15, "with_spin_orbit": {"sizes_of_spin_moments_μB": {"Sc": 0.36}, "net_spin_moment_μB_per_formula_unit": 3.9}, "without_it_on_the_same_k_points": {"sizes_of_spin_moments_μB": {"Sc": 0.36}, "net_spin_moment_μB_per_formula_unit": 3.9}, "list_of_orders": [{"order": "parallel spins", "energy_meV_per_magnetic_atom": 0}, {"order": "spins opposed in 2/3 of the Sc1–Sc2 pairs at 3.53 Å and 4/9 of the Sc1–Sc1 pairs at 4.10 Å", "energy_meV_per_magnetic_atom": 4.1}, {"order": "spins opposed in 1/3 of the Sc1–Sc1 pairs at 4.10 Å (0.3 μB on only half of the Sc)", "energy_meV_per_magnetic_atom": 17.4}]}, "structure": {"cell": {"a": 7.647, "c": 4.107}, "sites": [["Sc", "3f", 0.3886, 0, 0], ["Sc", "3g", 0.7637, 0, 0.5], ["Si", "1a", 0, 0, 0], ["Bi", "2d", "1/3", "2/3", 0.5]], "relaxed_in": "r²SCAN", "starting_structure": "a calculated one from the Alexandria database"}, "ground_state": {"method": "r²SCAN", "program": "dft", "energy_above_hull_meV_per_atom": 1}, "notes_on_the_results": {"notes": ["By their coarse meshes of k-points, the list's energies can be several meV off.", "The polarisation is averaged over about 0.1 eV, and is negative since it favours the minority spin.", "The magnetic order is undecided, since the lowest states are too close to rank with confidence. One of them has opposed spins and no net moment, and the values are for another.", "This is the lowest state found from 13 collinear starts. The list's distances and energies, per Sc, are from rougher runs with fewer k-points, on the structure relaxed from parallel spins. With the two compared states relaxed and with the full k-points, the best other state lies 4.0 meV per Sc higher. The list leaves out the state without moments, which lies at +33."]}}